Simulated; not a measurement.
{"material": "Ir(001) on GeO₂(0001) (quartz structure)", "family": "metal films on oxides and halides", "design": {"metal": "Ir(001)", "substrate": "GeO2(0001)"}, "interface": "Ir(001) on GeO₂(0001) (quartz structure)", "metal_structure": "fcc", "model": "A clean film on a clean face, at 0 K. It is strained to a common cell with at least six of its atoms to a layer, and never to a smaller one or a multiple of that, even where the two lattices match, so it usually meets the face at many different sites. The work of adhesion is the work to part them, or twice the metal's surface energy if that is less. The contact angle follows from it by the Young–Dupré equation.", "method": "r²SCAN+rVV10 with PAW at 450 eV, in the DFT code. The learned potential PET-MAD searched for the face's reconstruction and the film's placing, and DFT relaxed the lowest that it found, with the ceramic's lower half held and the film's outer layers rigid. There is no dipole correction. Each material's crystal and surface energy, and an insulator's band edges, were calculated once beforehand, and aren't among this design's timed runs.", "check_against_measurements": {"summary": "The work of adhesion was compared with published wetting, mostly read at second hand (Harding 1970, Ogino 1973, Li 1992, Gladkikh 2015, and others). Nearly all is of liquid drops, whose works were divided by 0.78, the median ratio of the liquids' measured tensions to the calculated surface energies. On 46 pairs, changes were 0.73 J/m² off, against 0.84 for predicting none, but changes of substrate alone were no better than predicting none, and Fe, Co and Ni on silica came out about 1 J/m² too low. So the least change is supported only for a change of metal. A single contact angle, fitted to all pairs, does better, at 0.60. Pairs that reacted in the laboratory were left out, though some are allowed here, such as Ti on MgO. The angle was not scored, and the height and the barrier are unchecked. Three pairs that were found later, on Y₂O₃ and BaTiO₃, were missed by 0.4 to 0.6 J/m², and leave those figures nearly as they are. Only 16 of the listed crystals were compared, so the rest are unchecked, as are films of Sb, Bi and compounds.", "properties": {"work of adhesion": {"bar": "missed, with an error in a change of 0.73 J/m² where at most 0.45 was allowed, and 73% of signs right where 80% were needed", "least_change_taken_as_resolved": "0.8 J/m²"}}, "failed": {"a work of adhesion's change between two substrates": "an error in a change of 0.68 J/m², against a bar of 0.45 and 0.60 for predicting no change"}}, "work_of_adhesion_J_per_m2": 0.45, "work_to_part_J_per_m2": 0.45, "work_to_part_before_sides_relax_J_per_m2": 0.45, "work_to_part_by_PET_MAD_J_per_m2": 0.01, "given_back_as_sides_relax_J_per_m2": {"film": 0.0, "ceramic": 0.0}, "contact_angle_degrees": 151, "metal_surface_energy_J_per_m2": 3.55, "ceramic_surface_energy_mean_of_both_faces_J_per_m2": 1.03, "in_the_top_angstrom_of_a_cell_of_the_bare_face": "3 O and 2 Ge", "area_angstrom2": 105.0, "film_principal_strains": [-0.0053, -0.0429], "angle_as_laid_between_film_shortest_in_plane_bond_and_face_shortest_repeat_degrees": 12.2, "k_mesh": [3, 2, 1], "electron_barrier_with_HSE06_edges_eV": 1.07, "ceramic_HSE06_gap_on_its_mesh_eV": 5.49, "barrier_range_over_the_middle_atoms_eV": 0.14, "barrier_definition": "The bulk's HSE06 conduction edge, lined up on the electrostatic potential at the slab's middle atoms, less the slab's r²SCAN+rVV10 Fermi level. The range is the span of those atoms' line-ups. That span is between single sites of a thin, relaxed slab, and isn't the mean's error. In 173 test designs the innermost atoms alone moved the mean by at most about 0.25 eV.", "bulk_HSE06_and_r2SCAN_edges_seconds_on_16_CPUs": 22, "structure_relaxed_by_PET_MAD": {"cell_angstrom": [[-7.386, 4.264, 0.0], [-2.462, -12.792, 0.0], [0.0, 0.0, 34.449]], "elements": ["O", "O", "O", "O", "O", "Ge", "Ge", "Ge", "Ge", "Ge", "O", "O", "O", "O", "O", "O", "O", "O", "O", "O", "Ge", "Ge", "Ge", "Ge", "Ge", "O", "O", "O", "O", "O", "O", "O", "O", "O", "O", "Ge", "Ge", "Ge", "Ge", "Ge", "O", "O", "O", "O", "O", "O", "O", "O", "O", "O", "Ge", "Ge", "Ge", "Ge", "Ge", "O", "O", "O", "O", "O", "O", "O", "O", "O", "O", "Ge", "Ge", "Ge", "Ge", "Ge", "O", "O", "O", "O", "O", "O", "O", "O", "O", "O", "Ge", "Ge", "Ge", "Ge", "Ge", "O", "O", "O", "O", "O", "O", "O", "O", "O", "O", "Ge", "Ge", "Ge", "Ge", "Ge", "O", "O", "O", "O", "O", "O", "O", "O", "O", "O", "Ge", "Ge", "Ge", "Ge", "Ge", "O", "O", "O", "O", "O", "O", "O", "O", "O", "O", "Ge", "Ge", "Ge", "Ge", "Ge", "O", "O", "O", "O", "O", "Ir", "Ir", "Ir", "Ir", "Ir", "Ir", "Ir", "Ir", "Ir", "Ir", "Ir", "Ir", "Ir", "Ir", "Ir", "Ir", "Ir", "Ir", "Ir", "Ir", "Ir", "Ir", "Ir", "Ir", "Ir", "Ir", "Ir", "Ir", "Ir", "Ir", "Ir", "Ir", "Ir", "Ir", "Ir", "Ir", "Ir", "Ir", "Ir", "Ir", "Ir", "Ir", "Ir", "Ir", "Ir", "Ir", "Ir", "Ir", "Ir", "Ir", "Ir", "Ir", "Ir", "Ir", "Ir", "Ir", "Ir", "Ir", "Ir", "Ir"], "positions_angstrom": [[-4.427, 2.244, 5.597], [-4.427, -6.284, 5.597], [-9.351, -6.284, 5.597], [-1.965, -2.02, 5.597], [-6.889, -2.02, 5.597], [-6.109, -9.1, 6.151], [-3.647, -4.836, 6.151], [-8.571, -4.836, 6.151], [-1.185, -0.572, 6.151], [-6.109, -0.572, 6.151], [-6.916, 3.699, 5.665], [-6.916, -4.829, 5.665], [-4.454, -9.093, 5.665], [-4.454, -0.565, 5.665], [-1.993, -4.829, 5.665], [-6.959, -7.739, 5.5], [-4.497, -3.475, 5.5], [-2.035, -7.739, 5.5], [-2.035, 0.789, 5.5], [-6.959, 0.789, 5.5], [-8.541, -7.676, 6.218], [-6.079, -3.412, 6.218], [-3.617, -7.676, 6.218], [-3.617, 0.853, 6.218], [-1.155, -3.412, 6.218], [-8.588, -4.806, 7.902], [-6.127, -0.542, 7.902], [-3.665, -4.806, 7.902], [-6.127, -9.071, 7.902], [-1.203, -0.542, 7.902], [-8.482, -7.591, 7.98], [-6.02, -3.327, 7.98], [-3.558, -7.591, 7.98], [-3.558, 0.937, 7.98], [-1.096, -3.327, 7.98], [-7.49, -8.69, 8.916], [-5.028, -4.426, 8.916], [-2.567, -8.69, 8.916], [-2.567, -0.162, 8.916], [-7.49, -0.162, 8.916], [-3.612, -10.022, 9.336], [-1.15, -5.758, 9.336], [-6.074, -5.758, 9.336], [-6.074, 2.77, 9.336], [-3.612, -1.494, 9.336], [-6.797, -8.183, 10.434], [-4.336, -3.919, 10.434], [-1.874, -8.183, 10.434], [-1.874, 0.345, 10.434], [-6.797, 0.345, 10.434], [-6.03, -6.671, 10.822], [-3.568, -2.407, 10.822], [-8.492, -2.407, 10.822], [-3.568, -10.935, 10.822], [-6.03, 1.858, 10.822], [-9.293, -6.887, 11.302], [-6.831, -2.623, 11.302], [-4.37, -6.887, 11.302], [-4.37, 1.641, 11.302], [-1.908, -2.623, 11.302], [-6.832, -5.936, 12.193], [-4.37, -1.672, 12.193], [-1.908, -5.936, 12.193], [-4.37, -10.2, 12.193], [-6.832, 2.592, 12.193], [-8.486, -6.17, 12.684], [-6.024, -1.906, 12.684], [-3.562, -6.17, 12.684], [-6.024, -10.434, 12.684], [-1.1, -1.906, 12.684], [-1.651, -8.875, 13.246], [-6.567, -0.345, 13.248], [-4.114, -4.613, 13.249], [-6.578, -8.876, 13.241], [-1.642, -0.345, 13.252], [-8.676, -7.226, 14.078], [-6.215, -2.96, 14.079], [-3.755, -7.231, 14.077], [-3.746, 1.307, 14.083], [-1.295, -2.968, 14.073], [-7.651, -8.538, 14.571], [-5.188, -4.269, 14.578], [-2.722, -8.536, 14.579], [-2.713, 0.003, 14.583], [-7.647, -0.006, 14.574], [-3.625, -9.966, 15.015], [-1.177, -5.698, 14.99], [-6.126, -5.681, 15.0], [-6.124, 2.841, 14.997], [-3.636, -1.421, 14.997], [-6.871, -8.115, 16.085], [-4.42, -3.836, 16.094], [-1.953, -8.105, 16.096], [-1.951, 0.43, 16.107], [-6.895, 0.431, 16.099], [-6.24, -6.546, 16.494], [-3.773, -2.271, 16.498], [-1.3, -6.542, 16.496], [-3.763, -10.802, 16.525], [-6.254, 1.998, 16.503], [-2.362, -11.122, 17.543], [-7.259, -2.607, 17.473], [-4.795, -6.837, 17.456], [-4.82, 1.688, 17.475], [-2.349, -2.592, 17.48], [-7.263, -5.604, 17.558], [-4.777, -1.283, 17.539], [-2.299, -5.554, 17.541], [-4.768, -9.805, 17.556], [-7.257, 2.978, 17.555], [-2.413, -11.243, 19.288], [-7.306, -2.729, 19.217], [-4.846, -6.975, 19.197], [-4.869, 1.545, 19.216], [-2.397, -2.727, 19.222], [-3.285, -9.931, 20.037], [-8.158, -1.408, 19.972], [-5.7, -5.659, 19.958], [-5.716, 2.866, 19.977], [-3.247, -1.402, 19.972], [-0.732, 0.099, 19.848], [-8.107, -4.159, 19.798], [-5.667, -8.399, 19.773], [-5.657, 0.106, 19.793], [-3.184, -4.169, 19.797], [-7.31, 2.94, 19.293], [-7.302, -5.603, 19.294], [-4.855, -9.845, 19.291], [-4.836, -1.324, 19.276], [-2.362, -5.597, 19.278], [-3.258, 1.548, 19.846], [-3.239, -6.991, 19.836], [-8.189, -6.961, 19.924], [-0.788, -2.724, 19.855], [-5.696, -2.723, 19.847], [-10.777, -5.884, 23.166], [-8.143, -6.448, 23.173], [-12.906, -2.756, 23.179], [-11.267, -8.447, 23.168], [-8.643, -9.008, 23.177], [-13.404, -5.312, 23.179], [-11.757, -11.002, 23.178], [-9.131, -11.565, 23.176], [-13.895, -7.872, 23.176], [-12.253, -13.557, 23.182], [-9.622, -14.123, 23.171], [-14.384, -10.432, 23.178], [-10.28, -3.32, 23.171], [-10.114, -16.682, 23.173], [-14.876, -12.99, 23.172], [-11.841, -4.315, 25.068], [-9.217, -4.884, 25.063], [-6.591, -5.452, 25.069], [-12.331, -6.874, 25.064], [-9.709, -7.442, 25.064], [-7.083, -8.01, 25.071], [-12.825, -9.433, 25.068], [-10.199, -10.001, 25.071], [-7.574, -10.57, 25.071], [-13.319, -11.992, 25.071], [-10.692, -12.558, 25.07], [-8.066, -13.128, 25.068], [-13.812, -14.549, 25.072], [-11.185, -15.117, 25.068], [-8.561, -15.686, 25.066], [-10.775, -5.878, 27.032], [-8.149, -6.447, 27.032], [-12.909, -2.751, 27.032], [-11.268, -8.437, 27.032], [-8.642, -9.005, 27.032], [-13.401, -5.31, 27.032], [-11.76, -10.995, 27.032], [-9.134, -11.564, 27.032], [-13.894, -7.868, 27.032], [-12.252, -13.554, 27.032], [-9.626, -14.122, 27.032], [-14.386, -10.427, 27.032], [-10.283, -3.32, 27.032], [-10.119, -16.681, 27.032], [-14.878, -12.985, 27.032], [-11.842, -4.315, 28.949], [-9.216, -4.884, 28.949], [-6.59, -5.452, 28.949], [-12.335, -6.873, 28.949], [-9.709, -7.442, 28.949], [-7.083, -8.01, 28.949], [-12.827, -9.432, 28.949], [-10.201, -10.0, 28.949], [-7.575, -10.569, 28.949], [-13.319, -11.99, 28.949], [-10.693, -12.559, 28.949], [-8.067, -13.127, 28.949], [-13.812, -14.549, 28.949], [-11.186, -15.117, 28.949], [-8.56, -15.686, 28.949]]}, "structure_relaxed_by_DFT": {"cell_angstrom": [[-7.386, 4.264, 0.0], [-2.462, -12.792, 0.0], [0.0, 0.0, 34.449]], "elements": ["O", "O", "O", "O", "O", "Ge", "Ge", "Ge", "Ge", "Ge", "O", "O", "O", "O", "O", "O", "O", "O", "O", "O", "Ge", "Ge", "Ge", "Ge", "Ge", "O", "O", "O", "O", "O", "O", "O", "O", "O", "O", "Ge", "Ge", "Ge", "Ge", "Ge", "O", "O", "O", "O", "O", "O", "O", "O", "O", "O", "Ge", "Ge", "Ge", "Ge", "Ge", "O", "O", "O", "O", "O", "O", "O", "O", "O", "O", "Ge", "Ge", "Ge", "Ge", "Ge", "O", "O", "O", "O", "O", "O", "O", "O", "O", "O", "Ge", "Ge", "Ge", "Ge", "Ge", "O", "O", "O", "O", "O", "O", "O", "O", "O", "O", "Ge", "Ge", "Ge", "Ge", "Ge", "O", "O", "O", "O", "O", "O", "O", "O", "O", "O", "Ge", "Ge", "Ge", "Ge", "Ge", "O", "O", "O", "O", "O", "O", "O", "O", "O", "O", "Ge", "Ge", "Ge", "Ge", "Ge", "O", "O", "O", "O", "O", "Ir", "Ir", "Ir", "Ir", "Ir", "Ir", "Ir", "Ir", "Ir", "Ir", "Ir", "Ir", "Ir", "Ir", "Ir", "Ir", "Ir", "Ir", "Ir", "Ir", "Ir", "Ir", "Ir", "Ir", "Ir", "Ir", "Ir", "Ir", "Ir", "Ir", "Ir", "Ir", "Ir", "Ir", "Ir", "Ir", "Ir", "Ir", "Ir", "Ir", "Ir", "Ir", "Ir", "Ir", "Ir", "Ir", "Ir", "Ir", "Ir", "Ir", "Ir", "Ir", "Ir", "Ir", "Ir", "Ir", "Ir", "Ir", "Ir", "Ir"], "positions_angstrom": [[-4.427, 2.244, 5.597], [-4.427, -6.284, 5.597], [-9.351, -6.284, 5.597], [-1.965, -2.02, 5.597], [-6.889, -2.02, 5.597], [-6.109, -9.1, 6.151], [-3.647, -4.836, 6.151], [-8.571, -4.836, 6.151], [-1.185, -0.572, 6.151], [-6.109, -0.572, 6.151], [-6.916, 3.699, 5.665], [-6.916, -4.829, 5.665], [-4.454, -9.093, 5.665], [-4.454, -0.565, 5.665], [-1.993, -4.829, 5.665], [-6.959, -7.739, 5.5], [-4.497, -3.475, 5.5], [-2.035, -7.739, 5.5], [-2.035, 0.789, 5.5], [-6.959, 0.789, 5.5], [-8.541, -7.676, 6.218], [-6.079, -3.412, 6.218], [-3.617, -7.676, 6.218], [-3.617, 0.853, 6.218], [-1.155, -3.412, 6.218], [-8.588, -4.806, 7.902], [-6.127, -0.542, 7.902], [-3.665, -4.806, 7.902], [-6.127, -9.071, 7.902], [-1.203, -0.542, 7.902], [-8.482, -7.591, 7.98], [-6.02, -3.327, 7.98], [-3.558, -7.591, 7.98], [-3.558, 0.937, 7.98], [-1.096, -3.327, 7.98], [-7.49, -8.69, 8.916], [-5.028, -4.426, 8.916], [-2.567, -8.69, 8.916], [-2.567, -0.162, 8.916], [-7.49, -0.162, 8.916], [-3.612, -10.022, 9.336], [-1.15, -5.758, 9.336], [-6.074, -5.758, 9.336], [-6.074, 2.77, 9.336], [-3.612, -1.494, 9.336], [-6.797, -8.183, 10.434], [-4.336, -3.919, 10.434], [-1.874, -8.183, 10.434], [-1.874, 0.345, 10.434], [-6.797, 0.345, 10.434], [-6.03, -6.671, 10.822], [-3.568, -2.407, 10.822], [-8.492, -2.407, 10.822], [-3.568, -10.935, 10.822], [-6.03, 1.858, 10.822], [-9.293, -6.887, 11.302], [-6.831, -2.623, 11.302], [-4.37, -6.887, 11.302], [-4.37, 1.641, 11.302], [-1.908, -2.623, 11.302], [-6.832, -5.936, 12.193], [-4.37, -1.672, 12.193], [-1.908, -5.936, 12.193], [-4.37, -10.2, 12.193], [-6.832, 2.592, 12.193], [-8.486, -6.17, 12.684], [-6.024, -1.906, 12.684], [-3.562, -6.17, 12.684], [-6.024, -10.434, 12.684], [-1.1, -1.906, 12.684], [-1.657, -8.875, 13.232], [-6.573, -0.345, 13.234], [-4.122, -4.614, 13.235], [-6.576, -8.872, 13.23], [-1.637, -0.339, 13.234], [-8.685, -7.234, 14.064], [-6.231, -2.972, 14.06], [-3.766, -7.24, 14.061], [-3.754, 1.295, 14.066], [-1.304, -2.976, 14.058], [-7.656, -8.544, 14.565], [-5.206, -4.283, 14.568], [-2.735, -8.547, 14.571], [-2.716, -0.008, 14.571], [-7.658, -0.017, 14.567], [-3.644, -9.976, 14.981], [-1.195, -5.706, 14.959], [-6.14, -5.699, 14.971], [-6.128, 2.828, 14.951], [-3.627, -1.447, 14.943], [-6.871, -8.12, 16.065], [-4.422, -3.846, 16.064], [-1.949, -8.114, 16.068], [-1.94, 0.419, 16.078], [-6.88, 0.421, 16.067], [-6.226, -6.554, 16.486], [-3.762, -2.281, 16.465], [-1.294, -6.55, 16.479], [-3.748, -10.813, 16.507], [-6.244, 1.994, 16.474], [-2.31, -11.117, 17.468], [-7.223, -2.623, 17.395], [-4.755, -6.855, 17.392], [-4.79, 1.707, 17.409], [-2.333, -2.627, 17.417], [-7.229, -5.598, 17.542], [-4.754, -1.248, 17.458], [-2.276, -5.559, 17.52], [-4.748, -9.82, 17.532], [-7.264, 2.981, 17.487], [-2.359, -11.21, 19.228], [-7.239, -2.712, 19.152], [-4.784, -6.962, 19.148], [-4.846, 1.599, 19.164], [-2.375, -2.719, 19.174], [-3.223, -9.886, 19.967], [-8.069, -1.366, 19.888], [-5.616, -5.624, 19.895], [-5.692, 2.944, 19.876], [-3.191, -1.344, 19.862], [-0.734, 0.148, 19.745], [-8.052, -4.128, 19.754], [-5.643, -8.371, 19.704], [-5.65, 0.152, 19.694], [-3.153, -4.161, 19.756], [-7.306, 2.975, 19.236], [-7.242, -5.582, 19.292], [-4.819, -9.827, 19.28], [-4.796, -1.266, 19.207], [-2.303, -5.584, 19.272], [-3.239, 1.564, 19.801], [-3.17, -7.009, 19.769], [-8.14, -6.952, 19.874], [-0.754, -2.711, 19.781], [-5.612, -2.711, 19.726], [-10.781, -5.881, 22.951], [-8.147, -6.451, 22.961], [-12.912, -2.757, 22.971], [-11.268, -8.446, 22.958], [-8.642, -9.011, 22.967], [-13.402, -5.313, 22.97], [-11.762, -11.002, 22.972], [-9.134, -11.568, 22.968], [-13.898, -7.871, 22.966], [-12.257, -13.553, 22.972], [-9.628, -14.125, 22.96], [-14.388, -10.428, 22.967], [-10.288, -3.315, 22.958], [-10.12, -16.685, 22.958], [-14.879, -12.987, 22.963], [-11.842, -4.317, 24.84], [-9.22, -4.887, 24.834], [-6.595, -5.455, 24.839], [-12.332, -6.876, 24.836], [-9.711, -7.445, 24.835], [-7.086, -8.014, 24.846], [-12.826, -9.434, 24.84], [-10.2, -10.003, 24.842], [-7.576, -10.573, 24.843], [-13.323, -11.993, 24.844], [-10.695, -12.562, 24.845], [-8.07, -13.131, 24.839], [-13.815, -14.551, 24.843], [-11.19, -15.12, 24.837], [-8.565, -15.69, 24.837], [-10.778, -5.882, 26.814], [-8.152, -6.45, 26.814], [-12.911, -2.755, 26.814], [-11.27, -8.44, 26.814], [-8.644, -9.009, 26.814], [-13.404, -5.313, 26.814], [-11.762, -10.999, 26.814], [-9.136, -11.567, 26.814], [-13.896, -7.872, 26.814], [-12.255, -13.557, 26.814], [-9.629, -14.126, 26.814], [-14.388, -10.43, 26.814], [-10.285, -3.324, 26.814], [-10.121, -16.684, 26.814], [-14.881, -12.989, 26.814], [-11.844, -4.318, 28.731], [-9.218, -4.887, 28.731], [-6.592, -5.456, 28.731], [-12.337, -6.877, 28.731], [-9.711, -7.446, 28.731], [-7.085, -8.014, 28.731], [-12.829, -9.435, 28.731], [-10.203, -10.004, 28.731], [-7.577, -10.572, 28.731], [-13.322, -11.994, 28.731], [-10.696, -12.562, 28.731], [-8.07, -13.131, 28.731], [-13.814, -14.552, 28.731], [-11.188, -15.121, 28.731], [-8.562, -15.689, 28.731]]}, "run_times": ["search of a film's placings with PET-MAD (195 atoms): 123 s on 16 vCPUs (AMD EPYC).", "r²SCAN+rVV10 relaxation of a slab, 5 runs (60 to 195 atoms): 54 to 884 s each on 16 vCPUs (AMD EPYC, Intel Xeon).", "r²SCAN+rVV10 levels of a slab (195 atoms): 185 s on 16 vCPUs (Intel Xeon)."]}